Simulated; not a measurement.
{"formula": "CoAlIrO6", "space_group": "P-31c", "property": "orbital make-up of the electronic states", "method": {"name": "r²SCAN+U (U = 2.3 eV on Co), with Löwdin's projections of the states", "program": "our DFT code", "known_error": "In our tests on eleven compounds of Cr to Ni, VASP's U, which acts on other orbitals than our DFT code's, gave the d states 1 to 9 points more of the valence edge, in one made the lowest empty state another band's, and moved the d states' centre up by up to 0.4 eV and the anion's p down by up to 0.6 in the five where those were compared, while another choice of orbitals often changes a share by 10 to 60% of itself."}, "notes": ["Our DFT code projects the states on free atoms' orbitals, made orthogonal by Löwdin's method, and our own script averages over energy, so counts and shares are approximate.", "A shell's centre is the mean energy of the middle 80% of its filled states, over all its element's atoms, and its marks are the means around their 10% and 90% points. Its count includes its share of the bonds, so a formally empty shell has one too.", "What a shell has below the lowest energy that is counted, as in the 2s bands of N, O and F, is left out, so its count can be short.", "Energies are from the Fermi level, and states are counted down to −12 eV. A shell may have gaps between its marks, so its centre is a mean and needn't be a level. Weight in a distant band can pull a mark far out, and the centre too.", "The U lowers the filled states of the shell that it acts on and raises the empty ones, so these figures depend on its size.", "Densities of states are of both spins, and are converged to about 5%, except beside narrow peaks and in dips. Those at the Fermi level are averaged over about 0.1 eV, so beside a steep edge they take in its tail.", "The rest of the states lies in shells that aren't named, such as most elements' outer s, or in no orbital, as between the atoms. Most metals' empty p shells aren't projected on, so their neighbours' counts and shares take in part of that weight.", "These states are calculated without spin–orbit coupling, which would split Ir 5d.", "The remaining notes are on the crystal's structure and ground state.", "A non-collinear magnetic order, of which none was calculated, may be lower.", "The magnetic orders were compared without spin–orbit coupling, which is strong on Ir, and can change which is lowest.", "r²SCAN+U can choose the wrong magnetic order, or give one to a crystal that really has none."], "caution": "The crystal's structure or ground state is in some doubt; see the notes after the results.", "structure": {"cell": {"a": 4.917, "c": 8.583}, "sites": [["Co", "2b", 0, 0, 0], ["Al", "2c", "1/3", "2/3", 0.25], ["Ir", "2d", "2/3", "1/3", 0.25], ["O", "12i", 0.0042, 0.3519, 0.1318]], "relaxed_in": "r²SCAN+U (U = 2.3 eV on Co)", "starting_structure": "a calculated one from the Alexandria database"}, "values": {"filled_shells": {"Co 3d": {"electrons_per_atom": 7.0, "centre_eV": -3.22, "lower_mark_eV": -5.9, "upper_mark_eV": -0.7}, "Al 3p": {"electrons_per_atom": 0.6, "centre_eV": -5.03, "lower_mark_eV": -7.3, "upper_mark_eV": -2.0}, "Ir 5d": {"electrons_per_atom": 6.0, "centre_eV": -5.21, "lower_mark_eV": -7.5, "upper_mark_eV": -0.7}, "O 2p": {"electrons_per_atom": 4.9, "centre_eV": -3.61, "lower_mark_eV": -6.9, "upper_mark_eV": -1.1}}, "states_at_the_fermi_level_per_eV_per_atom": 0.14, "mean_states_per_eV_per_atom_in_ranges_from_the_fermi_level": {"−1.5 to 0 eV": 0.57, "−0.3 to 0 eV": 0.35, "0 to 0.3 eV": 0.27, "0 to 1.5 eV": 0.3}, "shares_at_the_fermi_level_percent": {"O 2p": 59, "Ir 5d": 28, "Co 3d": 10, "Al 3p": 1, "the rest": 2}, "states_at_the_fermi_level_per_eV_per_atom_of_its_element": {"Co 3d": 0.13, "Al 3p": 0.008, "Ir 5d": 0.35, "O 2p": 0.12}}, "ground_state": {"method": "r²SCAN+U", "program": "our DFT code", "energy_above_hull_meV_per_atom": 122, "magnetic_order": "antiferromagnetic"}, "notes_on_the_results": {"notes": ["Within 1.5 eV of the Fermi level the density of states, per eV and atom and averaged over about 0.1 eV, is highest (0.81) at −1.00 eV. Within 1.5 eV of the Fermi level it is lowest (0.000) at the upper end of that range.", "The remaining notes are on the crystal's structure and ground state.", "In its magnetic order, a distortion strains the crystal by up to 0.5% and shifts atoms by up to 0.01 Å, which is averaged out in the structure that is given.", "The electrons with a U may settle in several states, and this is the lowest that a search found in this cell.", "The crystal comes out as a metal with its U, which suits insulators: a U favours moments, and an order of charges or orbitals that would open a gap can be missed.", "Spin–orbit coupling takes the ground state's density of states at the Fermi level from 0.14 to 0.19 per eV per atom."]}, "run_times": {"this_property": ["Our DFT code, r²SCAN+U single point with density of states (36 atoms, 112 k-points, 896-point k-mesh for the density of states, spin-polarised): 5.2 min on 16 vCPUs (AMD EPYC)."]}}